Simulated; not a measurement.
{"formula": "K2Ca(SO4)2·H2O", "space_group": "P2_1/m", "property": "lattice thermal conductivity", "of": {"temperature_K": 600}, "method": {"name": "the phonons' Boltzmann equation with three-phonon, four-phonon and isotope scattering, and wave-like tunnelling between branches, on forces from r²SCAN", "program": "The DFT code, phono3py 4.13 and FourPhonon 1.3, with our own scripts for the force constants", "known_error": "In our tests near 300 K, some in PBEsol, crystals that were too anharmonic for this method or had imaginary modes came out at 0.3 to 4 times the measured value."}, "notes": ["An element's sites are numbered in the order in which the structure lists them.", "Wavevectors q are in the reciprocal axes of the conventional cell.", "The remaining notes are on the crystal's structure and ground state.", "The gap in r²SCAN is typically 20 to 30% too narrow, by our tests."], "caution": "Some of these results are doubtful; see the notes after them.", "structure": {"cell": {"a": 6.23, "b": 7.119, "c": 9.741, "beta": 103.94}, "sites": [["K", "4f", 0.1954, 0.0078, 0.3359], ["Ca", "2e", 0.3333, 0.25, 0.9673], ["H", "4f", 0.4038, 0.6397, 0.7518], ["S", "2e", 0.2665, 0.25, 0.6381], ["S", "2e", 0.8393, 0.25, 0.9886], ["O", "2e", 0.0182, 0.25, 0.1183], ["O", "2e", 0.0525, 0.25, 0.5314], ["O", "2e", 0.4499, 0.25, 0.5657], ["O", "2e", 0.5009, 0.25, 0.2231], ["O", "2e", 0.9427, 0.25, 0.8664], ["O", "4f", 0.2804, 0.0828, 0.7317], ["O", "4f", 0.3063, 0.5832, 0.0199]], "relaxed_in": "r²SCAN", "starting_structure": "a measured one from the Crystallography Open Database"}, "values": {"conductivity_W_per_m_K": null}, "ground_state": {"method": "r²SCAN", "program": "dft", "energy_above_hull_meV_per_atom": 0, "magnetic_order": "none"}, "notes_on_the_results": {"notes": ["The conductivity isn't settled, since the calculation gives its phonons a mean width of 29.9% of their frequencies, counting none as over 100%, which is too wide for the method, whose limit is 8%. That width may be the method's error, since the crystal has stiff bonds, with phonons up to 3499 cm⁻¹, and where such bonds swing, as in a molecular ion, this method can overstate four-phonon scattering. Without four-phonon scattering, whose calculated rates are unsure once they are so high, the mean width would be 6.3%. The fitted force constants give no imaginary phonon.", "The solution itself came to 0.94 W/(m K), as a mean over directions. That and the figures below may be far off, and count as no values. In our tests, crystals that were too anharmonic mostly came out at 0.4 to 0.9 times their measured conductivities, but CuI at 4 times. The force constants were fitted to the forces in 70 randomly displaced supercells, with Born charges found by perturbation theory with r²SCAN.", "By direction, the solution came to 0.92 W/(m K) along a, 1.11 along b and 0.75 along c, and its principal values are 0.74, 0.96 and 1.11. The lowest lies 10° from c.", "The heat capacity is 2.61 MJ/(m³ K). In displacements as large as classical thermal motion's, the cubic forces are 21% of the harmonic ones. The strongest bonds set that figure, which says little of a loosely held atom. Over all the modes, most of which carry little heat, the phonons' widths are on average 29.9% of their frequencies, and would be 6.3% without four-phonon scattering. Four-phonon collisions make 38% of the scattering of those that carry the heat.", "Half of the heat is carried by phonons below 44 cm⁻¹, and nine tenths below 241, in a spectrum that reaches 3499 and whose widest gap runs from 1641 to 3447. Half is carried by free paths of over 2.1 nm, in modes that hold 0.48% of the heat capacity. Half is carried by phonons that are faster than 2.3 km/s, and half by those that live longer than 0.85 ps. These medians follow whichever modes still carry the heat, so more scattering can raise them.", "By frequency, in steps of 50 cm⁻¹ from zero, the shares of the heat are 58, 17, 5, 6, 5, 3, 0, 0 and 1%, with 5% above 450. By branch, counted from the lowest at each wavevector, the first 6 carry 22, 24, 23, 2, 1 and 1%, and the other 90 together 27%.", "These are the 8 modes with the largest shares of the heat on this mesh of 175 wavevectors, each with its number of equivalent wavevectors, its frequency, speed and lifetime, and their joint share: branch 3 at q = (0, 0, 1/5), ×2, 33 cm⁻¹, 4.6 km/s, 3.5 ps, 7.7%; branch 3 at q = (1/7, 0, 0), ×2, 41 cm⁻¹, 4.7 km/s, 1.4 ps, 3.8%; branch 1 at q = (0, 0, 1/5), ×2, 16 cm⁻¹, 2.2 km/s, 7.1 ps, 3.5%; branch 3 at q = (0, 1/5, 0), ×2, 48 cm⁻¹, 4.1 km/s, 1.2 ps, 3.1%; branch 2 at q = (0, 1/5, 0), ×2, 28 cm⁻¹, 2.9 km/s, 1.8 ps, 2.5%; branch 1 at q = (1/7, 1/5, 0), ×4, 31 cm⁻¹, 2.7 km/s, 1.4 ps, 2.5%; branch 1 at q = (1/7, 0, 0), ×2, 15 cm⁻¹, 2.1 km/s, 3.9 ps, 2.2%; branch 2 at q = (0, 1/5, 1/5), ×4, 32 cm⁻¹, 2.3 km/s, 1.7 ps, 2.1%. The modes nearest Γ also stand for the longer waves that the mesh misses, so their shares, and those of the lowest frequencies, depend on the mesh. The four-phonon rates are sampled at random, so the lifetime and share of a mode that is scattered mostly that way can be far off.", "It would be 22% higher without four-phonon scattering, the same with one isotope of each element, and the same by relaxation times, which treat every collision as resisting the flow. Tunnelling between modes gives 83% of it, or 0.78 W/(m K), which is left out of the shares of the heat above. Our own correction for the longest sound waves, which phono3py's mesh samples poorly, gives 3% of the conductivity. In grains of 100 nm, whose walls scatter every phonon, it is 0.93 W/(m K), or 99% as much. That includes 0.78 W/(m K) of tunnelling, which was calculated again with the walls' scattering added to the modes' widths. Of the heat in those grains, tunnelling aside, half is carried below 47 cm⁻¹ and nine tenths below 245, and the lowest three branches carry 68%. With tunnelling, the conductivity within such a grain is 0.92 W/(m K) along a, 1.10 along b and 0.74 along c. Tunnelling isn't calculated again for the mean values without four-phonon scattering and with one isotope of each element, but is held at 0.78 W/(m K).", "By the fitted force constants, the lowest optical mode at Γ is 73 cm⁻¹, with 55% of its kinetic energy on K and 36% on O (17% on O3 and 13% on O6); and the lowest mode of the waves that double the cell, at q = (0, 0, 1/2), is 31 cm⁻¹, moving the atoms mostly along a, with 47% of its kinetic energy on O (13% on O7 and 10% on O6), 21% on S (13% on S2), 18% on Ca and 13% on K. Under 40 cm⁻¹ the fit can be off by tens of cm⁻¹, and can hide a weak instability. A mode can be low because its atoms are heavy, so these shares needn't show which atom is held most loosely.", "At 600 K its phonons are strongly damped. Heat then also shifts their frequencies, which is left out, and can change the value by a third or more. The widths and the four-phonon share may be too high, and the conductivity too low, since the crystal has stiff bonds, with phonons up to 3499 cm⁻¹, and where such bonds swing, as in a molecular ion, this method can overstate four-phonon scattering. Hydrogen's zero-point motion is large, and its effect on the force constants is left out. In our test, r²SCAN gave LiH 1.5 times its measured conductivity, and NaH 3 times a pressed pellet's.", "A separate calculation of its harmonic spectrum, by frozen waves, found no imaginary mode at its own wavevectors."]}, "run_times": {"this_property": ["Drawing of randomly displaced supercells: 3 s on 4 vCPUs (AMD EPYC).", "r²SCAN single point, 74 runs: from 6 s (96 atoms, 2 k-points) to 36 s (160 atoms, 6 k-points) on 16 vCPUs (AMD EPYC), summing to 19 min.", "r²SCAN DFPT permittivity and Born charges with their ground state (32 atoms, 24 k-points, further k-points of its own for the field's response): 24 s on 16 vCPUs (AMD EPYC).", "phono3py and FourPhonon, phonon Boltzmann transport with three-phonon scattering and randomly sampled four-phonon processes, after a fit of force constants to given forces (32 atoms, 175 three-phonon q-points): 9.0 min on 16 vCPUs (Intel Xeon).", "Together these used 7.5 vCPU-hours."]}}